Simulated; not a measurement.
{"formula": "K3La2ScTe6", "space_group": "C2/m", "property": "relaxed structure and formation energy", "method": {"name": "r²SCAN+rVV10", "program": "dft"}, "notes": ["A learned potential took the relaxation's first steps, and DFT finished it. No distortion of lower symmetry was looked for, except any that an order of spins or orbitals brings, so the crystal may be unstable against one.", "The values with spin–orbit coupling rest on a further run, with no atom moved. All the others leave it out.", "The hull is built from a list of measured and predicted phases of these elements, in the same method. Most of those were relaxed by a learned potential and then loosely by DFT, which in a few left the potential's cell as it was.", "In our tests the cohesive energies of 22 transition metals missed by 0.4 eV per atom on average, and a compound carries its elements' errors in proportion.", "A label such as K1 counts that element's sites, in the structure's order.", "The formation energy is relative to bcc K, double hcp La, hcp Sc (ferromagnetic in r²SCAN+rVV10, unlike the real metal; the moments lower that metal by about 40 meV per Sc atom) and trigonal Te.", "Our list of phases has no other structure of this formula, so none was compared.", "The gap in r²SCAN+rVV10 is typically 20 to 30% too narrow, by our tests.", "With spin–orbit coupling a gap in r²SCAN+rVV10 is usually too narrow, so it needn't be nearer the real one than the gap without."], "values": {"formation_energy_eV_per_atom": -1.639, "energy_above_hull_meV_per_atom": 19, "cohesive_energy_eV_per_atom": 4.18, "band_gap_eV": 1.63, "gap_is_direct": false, "least_direct_gap_eV": 2.05, "density_g_per_cm3": 4.6, "volume_Å3_per_atom": 36.3, "magnetic_order": "none", "formation_energy_with_spin_orbit_eV_per_atom": -1.633, "band_gap_with_spin_orbit_eV": 1.37, "least_direct_gap_with_spin_orbit_eV": 1.87, "dimensions_of_bonding": 3, "is_polar": false, "nearest_neighbours_Å": {"Sc–Te": 3.0, "La–Te": 3.22, "K–Te": 3.45}, "neighbours": {"K1": "6 Te (4 at 3.45 and 2 at 3.64 Å) [KTe₆ octahedron, angles 76 to 104°]", "K2": "6 Te (2 at 3.45, 2 at 3.49 and 2 at 3.58 Å) [KTe₆ octahedron, angles 76 to 101°]", "La": "6 Te at 3.22 Å [LaTe₆ octahedron, angles 82 to 94°]", "Sc": "6 Te (4 at 3.00 and 2 at 3.01 Å) [ScTe₆ octahedron]", "Te1": "1 Sc at 3.01 Å, 2 La at 3.22 Å and 3 K (2 at 3.49 and 1 at 3.64 Å)", "Te2": "1 Sc at 3.00 Å, 2 La at 3.22 Å and 3 K (2 at 3.45 and 1 at 3.58 Å)"}, "lowest_mixture_of_other_formulas": [{"formula": "KLaTe2", "space_group": "R-3m", "share_of_atoms": 0.667, "formation_energy_eV_per_atom": -1.745, "structure_is_from": "the Materials Project"}, {"formula": "KScTe2", "space_group": "R-3m", "share_of_atoms": 0.333, "formation_energy_eV_per_atom": -1.485, "structure_is_by_analogy": true}], "energy_above_that_mixture_meV_per_atom": 19}, "structure": {"cell": {"a": 7.891, "b": 13.673, "c": 8.498, "beta": 108.14}, "sites": [["K", "2a", 0, 0, 0], ["K", "4g", 0, 0.3271, 0], ["La", "4h", 0, 0.1658, 0.5], ["Sc", "2d", 0, 0.5, 0.5], ["Te", "4i", 0.2608, 0, 0.7146], ["Te", "8j", 0.2266, 0.344, 0.7126]], "relaxed_in": "r²SCAN+rVV10", "before_relaxation": {"source": "a calculated one from the Alexandria database", "space_group": "C2/m", "cell": {"a": 7.943, "b": 13.765, "c": 8.633, "beta": 107.98}, "sites": [["K", "2a", 0, 0, 0], ["K", "4g", 0, 0.3281, 0], ["La", "4h", 0, 0.166, 0.5], ["Sc", "2d", 0, 0.5, 0.5], ["Te", "4i", 0.2591, 0, 0.7101], ["Te", "8j", 0.2257, 0.3439, 0.7091]]}}, "notes_on_the_results": {"notes": ["Through its 6 Te, La shares edges with 3 La and 3 Sc. Through its 6 Te, Sc shares edges with 6 La. That count leaves out K.", "No moments survive from a start with parallel spins.", "The band gap is indirect, from Γ to the zone-boundary point k = (0, 1, 0). The least direct gap lies at the zone-boundary point k = (0.5, 0.5, −0.5). Here k is in the reciprocal axes of the conventional cell."], "on_the_method": {"known_error": "On compounds with a large volume per atom in our tests, it missed measured formation enthalpies by 0.06 eV per atom and volumes by 1.7% on average. Its competing phases and elements may have used any of our builds. Put on one zero, their energies agreed within 0.13 meV per atom in nine of ten, but about one magnetic run in fifty ended in another state."}}, "run_times": {"relaxation_and_ground_state": ["The learned potential PET-MAD, first guess at the structure, which DFT may not use (12 atoms): 9 s on 4 vCPUs (AMD EPYC).", "r²SCAN+rVV10 single point, 2 runs (12 atoms): 16 s (18 k-points) and 37 s (3×3×3 k-mesh, spin-polarised) on 4 vCPUs (Intel Xeon).", "r²SCAN+rVV10 relaxation, 2 runs (12 atoms): 13 s (100 k-points, 2 steps) and 18 s (3×3×3 k-mesh, 5 steps) on 16 vCPUs (Intel Xeon).", "r²SCAN+rVV10 single point with band energies, 2 runs (12 atoms, 3×3×3 k-mesh): 14 s (bands at 81 k-points) and 14 s (bands at 52 k-points) on 16 vCPUs (Intel Xeon).", "r²SCAN+rVV10 single point with band energies (12 atoms, 3×3×3 k-mesh, bands at 16 k-points): 29 s on 4 vCPUs (Intel Xeon).", "r²SCAN+rVV10+SOC single point with band energies, 2 runs (12 atoms, 18 k-points): 15 s (bands at 11 k-points) and 23 s (with a search for the band edges over many further k-points) on 16 vCPUs (Intel Xeon).", "Together these used 32 vCPU-minutes."]}}